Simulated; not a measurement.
{"formula": "FeSbO4", "space_group": "Cmmm", "property": "refractive index and optical absorption", "method": {"name": "r²SCAN+U by independent particles, moved to HSE06's gap, without excitons, local fields, phonons or spin–orbit coupling", "program": "dft", "known_error": "We have no test on magnets, and in our tests on 54 other crystals with direct gaps over 1.2 eV, it missed the refractive index measured below the gap by 3% on average."}, "notes": ["In a magnet one shift for all transitions is crude, and those within an ion's own shell, which colour many such crystals, are missing. Its magnetic order, with its orbitals, has less symmetry than the given structure, and so adds to any difference between polarisations. Domains, or warmth, would average that part out. If p, d or f levels of Sb form a band edge, spin–orbit coupling mixes them, which can brighten a weak or forbidden transition, though not one that parity forbids, and can shrink the spread between polarisations.", "The onsets share the error of HSE06's gap. In our tests on 44 magnetic insulators of 3d metals, HSE06 missed the measured gap, mostly an edge of absorption, by 0.7 eV on average, and was usually too wide.", "The remaining notes are on the crystal's structure and ground state.", "In our tests on oxides, the gap in r²SCAN with a U missed measured ones by 0.5 eV on average, and was about as often too wide as too narrow.", "r²SCAN+U can choose the wrong magnetic order, or give one to a crystal that really has none."], "caution": "Some of these results are doubtful; see the notes after them.", "values": {"refractive_index_at_long_wavelengths": 2.1, "electronic_permittivity": 4.42, "refractive_index_at_589_nm": 2.18, "refractive_index_at_589_nm_by_polarisation": {"along a": 2.18, "along b": 2.11, "along c": 2.25}, "birefringence_at_long_wavelengths": 0.136, "birefringence_at_589_nm": 0.142, "abbe_number": 18, "onset_of_direct_absorption_at_1_per_μm_eV": 3.6, "onset_above_band_gap_eV": 0.37, "onset_of_direct_absorption_at_10_per_μm_eV": 3.95, "direct_absorption_at_589_nm_per_μm": 0, "efficiency_of_an_ideal_solar_cell_0.5_μm_thick_by_direct_absorption_percent": 1.0}, "structure": {"cell": {"a": 6.452, "b": 6.693, "c": 3.091}, "sites": [["Fe", "2a", 0, 0, 0], ["Sb", "2c", 0.5, 0, 0.5], ["O", "4h", 0.1968, 0, 0.5], ["O", "4i", 0, 0.3075, 0]], "relaxed_in": "r²SCAN+U (U = 2.5 eV on Fe)", "starting_structure": "a calculated one from the Materials Project"}, "ground_state": {"method": "r²SCAN+U", "program": "dft", "energy_above_hull_meV_per_atom": 0, "magnetic_order": "antiferromagnetic"}, "notes_on_the_results": {"notes": ["Every transition is moved up by 0.90 eV, which makes the least direct gap 3.23 eV, as in HSE06. That is also its band gap.", "The transition across r²SCAN+U's least direct gap is forbidden or nearly so: its Kane energy 2|p|²/m is under 0.01 eV. The first transition at that point whose mean Kane energy is 1 eV or more lies 0.66 eV higher.", "Direct absorption that is under 1 per μm, but can still matter in a thick piece, begins at the least direct gap of 3.23 eV.", "Some polarisation reaches 1 per μm at 3.53 eV, and at 3.75 eV all of them do, a spread of 0.22 eV. By axis, it is first reached at 3.53 eV along a, 3.68 eV along b and 3.74 eV along c.", "Up to 10 eV, the mean ε₂, smoothed, has peaks of 5.0 at 5.1 eV and 4.0 at 6.4 eV.", "The order of its spins splits polarisations that the given structure makes alike, so the spread of the onsets is unsure, and the birefringence may owe something to that order."]}, "run_times": {"this_property": ["HSE06 single point with band energies (12 atoms, 50 k-points, bands at 6 k-points, spin-polarised): 21 s on 16 vCPUs (AMD EPYC).", "r²SCAN+U single point with independent-particle optics, 2 runs (12 atoms, 288 k-points, spin-polarised): 23 s (1 k-point for the optics, 27 empty bands) and 3.1 min (42 empty bands) on 16 vCPUs (AMD EPYC).", "Together these used 62 vCPU-minutes."]}}